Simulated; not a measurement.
{"formula": "K2CeMgSe4", "space_group": "P2/m", "property": "band gap", "method": {"name": "HSE06, without phonons or spin–orbit coupling, but for the values that name the coupling", "program": "dft", "known_error": "In our three tests on gaps that end in an empty f level, HSE06 without spin–orbit coupling lay 0 to 1.1 eV above the measured optical gap."}, "notes": ["HSE06's band edges were sought on its k-mesh, at points where the ground state's bands lie at or near their edges, and where its own levels pointed to a narrower gap. So a place that symmetry doesn't fix is usually taken from those bands, and is only rough.", "The change that spin–orbit coupling makes to the gap is from HSE06 made self-consistent with it.", "Coordinates of k are in the reciprocal axes of the conventional cell.", "The remaining notes are on the crystal's structure and ground state.", "r²SCAN leaves the 4f electron of trivalent Ce at the Fermi level, which can make an insulator a metal. A partly filled 4f shell has several states in r²SCAN, and a calculation can end in one that is up to 0.1 eV per atom above the lowest."], "caution": "The crystal's structure or ground state is in some doubt; see the notes after the results.", "values": {"band_gap_eV": 1.87, "gap_type": "indirect", "valence_top_at": "near k = (0, 0.06, 0)", "conduction_bottom_at": "zone-boundary point k = (0.5, 0.5, 0)", "least_direct_gap_eV": 2.12, "least_direct_gap_at": "zone-boundary point k = (0, 0.5, 0)", "band_gap_with_spin_orbit_eV": 1.73, "valence_top_with_spin_orbit_at": "Γ", "least_direct_gap_with_spin_orbit_eV": 1.99}, "structure": {"cell": {"a": 7.049, "b": 4.2, "c": 7.919, "beta": 107.94}, "sites": [["K", "1a", 0, 0, 0], ["K", "1e", 0.5, 0.5, 0], ["Ce", "1f", 0, 0.5, 0.5], ["Mg", "1g", 0.5, 0, 0.5], ["Se", "2m", 0.2399, 0, 0.7073], ["Se", "2n", 0.2704, 0.5, 0.3015]], "relaxed_in": "r²SCAN+rVV10", "starting_structure": "a calculated one from the Alexandria database"}, "ground_state": {"method": "r²SCAN+rVV10", "program": "dft", "energy_above_hull_meV_per_atom": 22, "band_gap_eV": 1.05, "magnetic_order": "none"}, "notes_on_the_results": {"notes": ["The remaining notes are on the crystal's structure and ground state.", "Its Ce comes out tetravalent, with no moment, which is doubtful in a compound without N, O, F or Cl: in our tests Ce was trivalent in all 30 such compounds that had a gap and a measured structure, though most of their formulas ask for that. So the real crystal, if it exists, may have moments on Ce, and then a narrower gap or none, whatever the method's usual error."]}, "run_times": {"this_property": ["HSE06 single point with band energies, 2 runs (8 atoms): 94 s (72 k-points, bands at 5 k-points) and 1.7 min (45 k-points, bands at 8 k-points) on 16 vCPUs.", "r²SCAN+SOC single point with band energies (8 atoms, 32 k-points, with a search for the band edges over many further k-points): 7 s on 16 vCPUs (Intel Xeon).", "HSE06+SOC single point with band energies (8 atoms, 45 k-points, bands at 3 k-points): 17 min on 16 vCPUs (Intel Xeon).", "r²SCAN single point, 2 runs (8 atoms): 13 s (48 k-points) and 25 s (180 k-points) on 4 vCPUs (Intel Xeon).", "r²SCAN single point with band energies, 3 runs (8 atoms, 48 k-points): from 11 s (bands at 9 k-points) to 23 s (bands at 99 k-points) on 4 vCPUs (Intel Xeon), summing to 49 s.", "Together these used 5.6 vCPU-hours."]}}